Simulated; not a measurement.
{"formula": "Yb2Se3", "space_group": "Fddd", "property": "magnetic ground state among collinear orders", "method": {"name": "r²SCAN+rVV10", "program": "dft", "known_error": "On compounds of Ce, Yb and the actinides in our tests, it told rightly whether a magnet has a net moment or is an antiferromagnet in 29 of 41, and gave moments to 30 of 43 that have no magnetic order. Its competing phases and elements may have used any of our builds. Put on one zero, their energies agreed within 0.13 meV per atom in nine of ten, but about one magnetic run in fifty ended in another state."}, "notes": ["The moments are spins alone, and a site's is that within a sphere whose radius is about 0.4 of its atom's shortest bond.", "A label such as Yb1 counts that element's sites, in the structure's order.", "The values with spin–orbit coupling rest on a further run, with no atom moved and the spins started along c. All the others leave it out.", "A real form can lie above another if it is made at high pressure or temperature. DFT can also misrank two forms, as r²SCAN puts rutile above anatase, and hcp Co above bcc.", "r²SCAN binds trivalent Yb too weakly, by about 0.6 eV for each Yb atom beyond its usual error, and divalent YbCl₂ by 0.4, in our tests against measurement. It also puts Yb's filled 4f levels too high, which narrows the gap of a compound of divalent Yb or closes it.", "r²SCAN+rVV10 can give a metal moments that are too large, or that the real one lacks, and can choose the wrong order."], "caution": "Some of these results are doubtful; see the notes after them.", "structure": {"origin_choice": 2, "cell": {"a": 8.013, "b": 11.293, "c": 24.292}, "sites": [["Yb", "16g", 0.125, 0.125, 0.0407], ["Yb", "16g", 0.125, 0.125, 0.3779], ["Se", "16e", 0.3679, 0.125, 0.125], ["Se", "32h", 0.1167, 0.3731, 0.2066]], "relaxed_in": "r²SCAN+rVV10", "starting_structure": "a measured one from the Crystallography Open Database"}, "values": {"magnetic_order": "antiferromagnetic", "kind_of_order_is_decided_in_this_method": false, "net_moment_μB_per_formula_unit": 0.0, "site_moments_μB": {"Yb1": [0.67, -0.67], "Yb2": [0.64, -0.64]}, "with_spin_orbit": {"sizes_of_spin_moments_μB": {"Yb": 0.56}}, "without_it_on_the_same_k_points": {"sizes_of_spin_moments_μB": {"Yb": 0.66}}, "list_of_orders": [{"order": "spins opposed in all of the Yb1–Yb1 pairs at 3.99 Å, 1/4 of the Yb1–Yb2 pairs at 3.99 Å, 3/4 at 5.63 Å and half of the Yb2–Yb2 pairs at 5.66 Å", "energy_meV_per_magnetic_atom": -13.0}, {"order": "spins opposed in all of the Yb1–Yb1 pairs at 3.99 Å, 3/4 of the Yb1–Yb2 pairs at 3.99 Å, 1/4 at 5.63 Å and half of the Yb2–Yb2 pairs at 5.66 Å", "energy_meV_per_magnetic_atom": -13.0}, {"order": "the ground state's order (spins opposed in all of the Yb1–Yb1 pairs at 3.99 Å, all of the Yb1–Yb2 pairs at 3.99 Å, none at 5.63 Å and all of the Yb2–Yb2 pairs at 5.66 Å)", "energy_meV_per_magnetic_atom": -12.6}, {"order": "spins opposed in all of the Yb1–Yb1 pairs at 3.99 Å, none of the Yb1–Yb2 pairs at 3.99 Å, all at 5.63 Å and all of the Yb2–Yb2 pairs at 5.66 Å", "energy_meV_per_magnetic_atom": -11.4}, {"order": "parallel spins", "energy_meV_per_magnetic_atom": 0}]}, "ground_state": {"method": "r²SCAN+rVV10", "program": "dft", "energy_above_hull_meV_per_atom": 93}, "notes_on_the_results": {"notes": ["By their coarse meshes of k-points, the list's energies can be several meV off.", "Another structure of this formula, one built by analogy with a form of Dy₂Se₃, in space group Pnma, lies 18 meV per atom below the crystal.", "The magnetic order is undecided, since the lowest states are too close to rank with confidence. One of them has a net moment of 0.4 μB per formula unit, and the values are for another. Spins are opposed in all of the Yb1–Yb1 pairs at 3.99 Å and in all of the Yb1–Yb2 pairs at 3.99 Å. The pairs that Se bridges at over 140° are Yb–Se–Yb at 5.63 Å (176°), all parallel; and Yb–Se–Yb at 5.65 Å (178°), all opposed.", "This is the lowest state found from 53 collinear starts. The list's distances and energies, per Yb, are from rougher runs with fewer k-points, on the structure relaxed from parallel spins. With the two compared states relaxed and with the full k-points, this state lies 11.4 meV per Yb below parallel spins. The order that is lowest in the list has no final run to set against this one, so the pattern of the opposed spins is in doubt. The list leaves out further states, from −12.2 up.", "With an open 4f shell on Yb, the crystal may really have a gap: in our tests r²SCAN left none in NaYbS₂, to which HSE06 gave 2.2 eV.", "Spin–orbit coupling takes the ground state's density of states at the Fermi level from 0.72 to 0.96 per eV per atom. So large a change may come from a sharp peak, and is then unreliable."]}}